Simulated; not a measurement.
{"formula": "CdGeP2", "space_group": "I-42d", "property": "relaxed structure and ground state", "method": {"name": "B3LYP", "program": "dft", "in_general": "The crystal is relaxed with density functional theory in a plane-wave PAW code, using B3LYP, a hybrid functional that was fitted to molecules, with a fifth of exact exchange, with spin. DFT starts from a learned potential's guess (PET-MAD or PET-OMat) where that lies near the starting structure, and from the starting structure too where the guess goes far. A few collinear magnetic orders are tried wherever a moment survives, and the relaxation keeps the starting symmetry unless such an order lowers it. All this is at 0 K, for perfectly ordered crystals, without zero-point energy, spin–orbit coupling, a Hubbard U or long-range dispersion forces. Here r²SCAN relaxes each crystal first and searches its magnetic orders. B3LYP then relaxes it again on a coarser k-mesh, and its energy is corrected to the usual mesh by the change that r²SCAN shows between the two. In HSE06, where we tested it, that leaves an error of about 2 meV per atom in an insulator, and up to 20 in a metal. Where both functionals give a crystal no moments and a gap of over 0.15 eV, and r²SCAN shows that the coarser mesh displaces its structure, that is corrected in the same way."}, "structure": {"cell": {"a": 5.845, "c": 11.011}, "sites": [["Cd", "4a", 0, 0, 0], ["Ge", "4b", 0, 0, 0.5], ["P", "8d", 0.2841, 0.25, 0.125]], "relaxed_in": "B3LYP", "starting_structure": "a measured one from the Crystallography Open Database", "before_relaxation": {"space_group": "I-42d", "cell": {"a": 5.738, "c": 10.765}, "sites": [["Cd", "4a", 0, 0, 0], ["Ge", "4b", 0, 0, 0.5], ["P", "8d", 0.2839, 0.25, 0.125]]}}, "values": {"volume_Å3_per_atom": 23.51, "density_g_per_cm3": 4.36, "formation_energy_eV_per_atom": -0.182, "band_gap_eV": 1.51, "least_direct_gap_eV": 1.51, "magnetic_order": "none"}, "measured": ["Measured at an unlisted temperature: a = 5.738 Å and c = 10.765 Å (Zeitschrift für Kristallographie 155, 319, 1981; COD 8103559). The relaxed volume is 6.1% larger. In the measured cell, the relaxed fractional coordinates put every atom within 0.01 Å of its measured place."], "notes_on_the_results": {"notes": ["Relaxed CdGeP₂: space group I-42d, 8 atoms in the primitive cell, 23.51 Å³ per atom, 4.36 g/cm³", "Neighbours: Cd has 4 P at 2.61 Å [CdP₄ tetrahedron, angles 106 to 116°]. Ge has 4 P at 2.37 Å [GeP₄ tetrahedron]. P has 2 Ge at 2.37 Å and 2 Cd at 2.61 Å.", "Formation energy: −0.182 eV per atom, from hcp Cd (space group P6_3/mmc), Ge (space group Fd-3m) and black P (space group Cmce; measured enthalpies usually start from red P or else from white P, which lies higher).", "Magnetism: no moments.", "r²SCAN had relaxed the crystal to 22.45 Å³ per atom.", "Band gap (B3LYP): 1.51 eV, direct, at Γ. On this structure r²SCAN's gap is 0.94 eV, and direct."]}, "run_times": {"this_calculation": ["r²SCAN single point, 4 runs (8 atoms): from 3 s (32 k-points) to 33 s (75 k-points, spin-polarised) on 4 vCPUs, summing to 51 s.", "r²SCAN relaxation (8 atoms, 75 k-points, 4 steps): 29 s on 4 vCPUs (Intel Xeon 6975P-C).", "B3LYP relaxation (8 atoms, 32 k-points, 4 steps): 5.5 min on 16 vCPUs (Intel Xeon).", "r²SCAN single point with band energies, 2 runs (8 atoms, 147 k-points): 10 s (bands at 3 k-points) and 23 s (bands at 70 k-points) on 4 vCPUs (Intel Xeon).", "B3LYP single point (8 atoms, 75 k-points): 19 s on 16 vCPUs (Intel Xeon).", "B3LYP single point with band energies (8 atoms, 75 k-points, bands at 3 k-points): 35 s on 16 vCPUs (Intel Xeon).", "Together these used 1.8 vCPU-hours."]}}